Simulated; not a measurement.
{"formula": "Mg4Pd2Zn", "space_group": "P4/mmm", "property": "electric field gradients and quadrupole couplings", "method": {"name": "r²SCAN", "program": "dft", "known_error": "In our tests on 74 crystals, 83 quadrupole couplings of various elements lay typically 10% from the measured ones, and within 25% four times in five, though small ones can be far off."}, "caution": "Some of these results are doubtful; see the notes after them.", "structure": {"cell": {"a": 4.517, "c": 6.217}, "sites": [["Mg", "4i", 0, 0.5, 0.2412], ["Pd", "1a", 0, 0, 0], ["Pd", "1d", 0.5, 0.5, 0.5], ["Zn", "1b", 0, 0, 0.5]], "relaxed_in": "r²SCAN", "starting_structure": "a calculated one from the Alexandria database"}, "values": {"sites": null}, "ground_state": {"method": "r²SCAN", "program": "dft", "energy_above_hull_meV_per_atom": 92, "magnetic_order": "none"}, "notes_on_the_results": {"notes": ["The gradients are for atoms at rest. Vzz is the tensor's principal value of largest size, in 10²¹ V/m², and η its asymmetry. C_Q is the size of eQVzz/h, for ⁶⁷Zn, which has spin 5/2 and Q = +122 mb (Stone, IAEA, INDC(NDS)-0833, 2021). A site's number counts its element's sites in the structure's order. None is given as a value, since a gradient at Zn didn't settle.", "The gradient at Zn didn't settle, since its Vzz of about −0.22 changes by 0.09 on a coarser mesh of k-points.", "Vzz at other sites: Mg +0.97, Pd1 −0.82, Pd2 +6.20.", "At another element's site that isn't called unsure, a coarser mesh of k-points may change the gradient by up to a quarter, or by 0.04 × 10²¹ V/m² where it is small."]}, "run_times": {"this_property": ["r²SCAN single point with electric field gradients (7 atoms, 2,916 k-points): 16 s on 16 vCPUs (Intel Xeon).", "r²SCAN single point with electric field gradients (7 atoms, 1,372 k-points): 33 s on 4 vCPUs (Intel Xeon).", "Together these used 6.5 vCPU-minutes."]}}